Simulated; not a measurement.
{"series": "Ca through openings in monolayer GaSe", "what_changes": "the opening", "about": "These values are gathered from the members' own records, and the series may have further members that aren't given here. A pair of members is compared in the methods that have both. The methods disagree on it if two put it in opposite orders, each by more than any stated margin, and it's otherwise too close to tell if one is within that margin. Signs are counted likewise. A percentage is null where the mean size is within the margin. Agreement between methods doesn't show that they're right.", "quantities": [{"quantity": "the barrier for one neutral atom to pass through, from where it lands on the upper face (0 where it falls into the opening; a low one can hide a deep trap, as it leaves out the energy to get away), in eV"}, {"quantity": "the atom's binding energy in the deepest minimum that was found at the opening with the sheet's atoms in their places, from the free atom (positive where it binds), in eV", "methods_and_checks": ["Plane-wave PAW DFT in our DFT code, on a neutral, free-standing sheet. r²SCAN+rVV10 (in TaS₂ and NbS₂, rev-vdW-DF2) relaxed the minima and paths, which the learned potential PET-MAD-S 1.6 proposed, and the other functionals are single points at its structures. The barriers are unchecked, as we found no measured one for a metal's passage through a known opening. Against related measurements, mostly on supported sheets or bulk crystals, r²SCAN+rVV10 missed two of our marks. Taking a top under the free atom's energy plus 0.3 eV as passable, it gave 4 of 5 reported outcomes (3 of them inferred with DFT's help), but not the only one that was blocked, Au at bilayer silica. For K on graphene it gave a binding 46% (0.46 eV) stronger, and a height just over 7% lower, than those on graphite, against marks of 25% and 7%. It met our marks on 6 bond lengths in graphene's holes (1.2% off on average; 4 are EXAFS fits of N-doped carbon powders) and on adatoms' sites and magnetism (5 of 6 right, but not Co's site). The search can miss a lower path or minimum. A second one, with other random starts and twice the effort, moved 5 of 58 random cases' barriers by over 0.1 eV: one down by 0.4 eV (53%), and four up by 8 to 14%. Another learned potential led DFT to a barrier over 0.1 eV lower in 2 of 27 (by 4 to 5%), and to such a deeper minimum in 1 of 28 (by 7% of its binding). Cells about twice as large moved 10 barriers by 0.05 eV on average (1.5% of their mean, but 45% of the smallest), and their binding energies by up to 7%, though the cases that depend most on the k-mesh weren't among them. In 4 cases VASP, on the same structures, differed by up to 0.02 eV in the barrier (at most 8%) and up to 0.13 eV in the binding energy (29% of that one)."], "members": [{"member": "no defect", "r²SCAN+rVV10": 1.8, "HSE06+rVV10": 1.49, "rev-vdW-DF2": 1.51, "RPBE": 1.03}, {"member": "one Se vacancy in the upper face", "note": "In r²SCAN+rVV10 a minimum with an atom of the sheet out of its place lies 0.39 eV deeper.", "r²SCAN+rVV10": 3.12, "HSE06+rVV10": 2.79, "rev-vdW-DF2": 2.55, "RPBE": 2.11}], "agreement": {"margin": 0.1, "all methods": {"on_each_member's_sign": {"agree": 2, "disagree": 0}, "on_each_pair's_order": {"agree": 1, "disagree": 0}}, "HSE06+rVV10 against r²SCAN+rVV10": {"on_each_member's_sign": {"agree": 2, "disagree": 0}, "on_each_pair's_order": {"agree": 1, "disagree": 0}, "mean_difference": -0.32, "mean_absolute_difference_as_percent_of_the_mean_size": 13.0, "mean_absolute_difference_in_changes_between_members_as_percent_of_their_mean_size": 1.5}, "rev-vdW-DF2 against r²SCAN+rVV10": {"on_each_member's_sign": {"agree": 2, "disagree": 0}, "on_each_pair's_order": {"agree": 1, "disagree": 0}, "mean_difference": -0.43, "mean_absolute_difference_as_percent_of_the_mean_size": 17.5, "mean_absolute_difference_in_changes_between_members_as_percent_of_their_mean_size": 21.2}, "RPBE against r²SCAN+rVV10": {"on_each_member's_sign": {"agree": 2, "disagree": 0}, "on_each_pair's_order": {"agree": 1, "disagree": 0}, "mean_difference": -0.89, "mean_absolute_difference_as_percent_of_the_mean_size": 36.2, "mean_absolute_difference_in_changes_between_members_as_percent_of_their_mean_size": 18.2}}}]}